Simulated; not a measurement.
{"fragment": "NO", "formula": "NO", "face": "Mo(110)", "about": "Part of a network of reactions for the thermal atomic layer deposition of Mo on itself. The slab was cut from the crystal at rev-vdW-DF2's lattice (a = 3.149 Å), and is 6.7 Å thick, with its lowest 50% of atoms held. In rev-vdW-DF2's tests of this slab with Cl, CO and an adatom, a finer k-mesh than the energies' moved an energy of adsorption by up to 0.03 eV (1.5%), a wider cell (where the site was the same) by 0.02 eV (0.8%), and more held layers by 0.02 eV (0.9%), where the percentages are of those energies' mean size. ", "method": "Plane-wave PAW DFT. rev-vdW-DF2 made the structures and vibrations, from starts that learned potentials proposed, and r²SCAN+rVV10, optB88-vdW and RPBE are single points on those structures. optB88-vdW is close kin to rev-vdW-DF2, so their agreement shows little, and RPBE has no dispersion, so it binds large fragments too weakly. A star marks what is adsorbed. Each fragment is alone in its cell on a clean face, where a film that grows is crowded and rough. Energies are electronic, with no zero-point energy unless they say so. The slab is Mo64, with its lowest 32 atoms held, in a cell of 1.12 nm² by 22.5 Å, with a dipole correction. Its k-mesh is 2×2 shifted for structures and 3×3 for energies, which are extrapolated from a Gaussian smearing of 0.2 eV. Each energy had a search for lower electronic states. rev-vdW-DF2's also tested for a magnet, and the other methods have spin only where it found one. Free molecules and solids were relaxed in rev-vdW-DF2 too, in cells and meshes of their own, and each method has one cutoff for them and the slab. Atoms count as bonded within 1.22 times the sum of their covalent radii plus 0.1 Å, and hollows of different stacking aren't told apart. Wavenumbers are with the slab held still, so by the reduced mass the stretch of a bond to one of its atoms is too low, by up to about half where that atom is much the lighter.", "search": "The learned potential PET-MAD relaxed 40 starts, which were made by docking it at random sites. It then tried 16 changes to the lowest. Another learned potential relaxed 48 more starts. DFT relaxed 3 of the proposed structures.", "known_errors": ["Against 9 binding energies of H, O and small molecules on Ru, Rh and Ir, derived from measurements, the mean absolute error was 0.33 eV (29% of the mean size) in rev-vdW-DF2, 0.49 (43%) in r²SCAN+rVV10, 0.33 (29%) in optB88-vdW and 0.29 (25%) in RPBE. In rev-vdW-DF2, all of them were too strong. RPBE's error is mostly that of NH₃ and two alkanes, which it binds too weakly or not at all. In rev-vdW-DF2, 7 differences between them of over 0.2 eV (0.61 on average) were 25% off, and 100% had the right sign. So rev-vdW-DF2 missed our pass mark (0.2 eV and 25%, with differences under 50% off and 85% right in sign). Trends between faces are barely tested. No measured case had a halogen, a precursor or a large ligand, or was on Mo or a compound.", "A random 75 early fragments were searched again, about three times as hard and from another seed. In rev-vdW-DF2 that found a state over 0.1 eV lower (3% of a mean formation energy) in 6 of them, by at most 0.8 eV. The larger ones among them had had about 50 to 65 starts on PET-MAD, where later ones have 112."], "first_starts_that_became_something_else_on_PET-MAD": {"N* + O*": 3}, "adsorption_energy_eV": {"reaction": "NO(g) → NO*", "unpaired_electrons_in_the_gas": 1, "rev-vdW-DF2": -3.82, "r²SCAN+rVV10": -3.96, "optB88-vdW": -3.8, "RPBE": -2.97, "range": "0.99 eV, 27% of their mean size (0.16 eV without RPBE)", "signs": "agree"}, "formation_energy_eV": {"reaction": "NH3(g) + H2O(g) → NO* + 2.5 H2(g)", "rev-vdW-DF2": 0.39, "r²SCAN+rVV10": 0.5, "optB88-vdW": 0.3, "RPBE": 1.13, "range": "0.83 eV, 143% of their mean size (0.20 eV without RPBE)", "signs": "agree"}, "desorption": {"about": "Whole, by detailed balance with an ideal gas, assuming that every collision sticks with no barrier, on 15 sites a nm². It may react sooner. The adsorbate's atoms vibrate harmonically on a rigid slab, with imaginary modes and those under 50 cm⁻¹ raised to that, which understates the entropy of what is loosely bound.", "°C": [200, 300, 400], "rev-vdW-DF2_zero_point_change_on_adsorbing_eV": 0.03, "free_energy_of_adsorption_at_10_Pa_eV": {"rev-vdW-DF2": [-2.6, -2.34, -2.09], "r²SCAN+rVV10": [-2.73, -2.48, -2.23], "optB88-vdW": [-2.57, -2.32, -2.07], "RPBE": [-1.74, -1.48, -1.23]}, "log10_rate_constant_per_s": {"rev-vdW-DF2": [-23.5, -16.5, -11.5], "r²SCAN+rVV10": [-24.9, -17.7, -12.6], "optB88-vdW": [-23.2, -16.2, -11.4], "RPBE": [-14.3, -8.9, -5.1], "range": [10.6, 8.8, 7.5], "range_without_RPBE": [1.7, 1.5, 1.2]}}, "in_rev-vdW-DF2": {"bonded": "N to 3 Mo; O to 2 Mo", "bonds_to_the_slab_Å": {"N1–Mo(s)": [1.98, 2.13, 2.24], "O2–Mo(s)": [2.05, 2.25]}, "own_bonds_Å": {"N1–O2": 1.48}, "bader_charge_e": -1.42, "bader_charges_e": {"N1": -0.73, "O2": -0.69}, "work_function_eV": {"clean": 4.84, "with_it": 4.97}, "d_band_centre_of_the_bonded_atoms_when_clean_eV": -0.21, "largest_move_of_a_slab_atom_Å": 0.11, "wavenumbers_cm-1": "193 260 344 390 522 640", "poses_and_their_eV_above_it_on_the_structures_mesh": [["N to 3 Mo; O to 2 Mo", 0.0], ["N to 3 Mo; O to 1 Mo", 0.52]], "structure_Å": "N1 0.00 0.00 1.24; O2 -0.51 1.33 1.63; Mo(s) -1.24 -0.95 0.02; Mo(s) 1.59 -0.85 0.10; Mo(s) 0.72 1.75 0.04; Mo(s) -2.10 1.75 0.10"}, "run_times": ["a search for a fragment's poses with the learned potential PET-MAD (66 atoms): 90 s on 16 vCPUs (AMD EPYC).", "relaxations with a learned potential, and not DFT (66 atoms): 5 s on one shared H100.", "rev-vdW-DF2 relaxation of a slab, 4 runs (64 to 66 atoms): 29 to 58 s each on 16 vCPUs (AMD EPYC).", "rev-vdW-DF2 single point on a slab, with a search for lower electronic states, 3 runs (64 to 66 atoms): 19 to 339 s each on 16 vCPUs (AMD EPYC).", "r²SCAN+rVV10 single point on a slab, with a search for lower electronic states, 2 runs (64 to 66 atoms): 113 to 123 s each on 16 vCPUs (AMD EPYC).", "optB88-vdW single point on a slab, with a search for lower electronic states, 2 runs (64 to 66 atoms): 37 to 39 s each on 16 vCPUs (AMD EPYC).", "RPBE single point on a slab, with a search for lower electronic states, 2 runs (64 to 66 atoms): 30 to 32 s each on 16 vCPUs (AMD EPYC).", "rev-vdW-DF2 force constants of an adsorbate by finite differences in the DFT code (66 atoms): 154 s on 16 vCPUs (AMD EPYC)."]}